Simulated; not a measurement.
{"formula": "Pt5Se4", "space_group": "P2_1/c", "property": "optical response and colour of a metal", "method": {"name": "r²SCAN", "program": "dft", "known_error": "In our tests on 21 metals, its reflectance near 633 nm missed the measured one by 4 percentage points in the median, but by 19 to 28 in copper, TiN and AuAl₂, and in an earlier test by 38 in VN."}, "notes": ["The spectrum is that of independent particles, without local fields or spin–orbit coupling. The free electrons' damping isn't calculated, but taken as 0.1 eV. The transitions between bands are smeared by 0.1 eV, and their lifetimes, which would smooth peaks and dips, are left out.", "A reflectance is a flat surface's at normal incidence, and the colour is that of its mirror reflection in daylight. They and ε are means over polarisations. The film is free-standing and has that mean ε, and the sunlight is AM1.5G. The sphere is far smaller than the wavelength, and a value for a range is a mean over photon energy.", "The lowest plasmon is taken as the first energy at which ε₁ rises through zero with an ε₂ under 2, or under 5 if that zero is sharp. The strongest peak of energy loss can lie far higher. Over 8 eV ε₁ often grazes zero, so the plasmon can be many eV wide, and another zero could have counted. Its energy hasn't been tested against measurement."], "structure": {"cell": {"a": 6.622, "b": 4.647, "c": 11.211, "beta": 101.6}, "sites": [["Pt", "2a", 0, 0, 0], ["Pt", "4e", 0.2231, 0.1616, 0.673], ["Pt", "4e", 0.3315, 0.6684, 0.0023], ["Se", "4e", 0.0886, 0.1351, 0.3622], ["Se", "4e", 0.4861, 0.5399, 0.3559]], "relaxed_in": "r²SCAN", "starting_structure": "a measured one from the Crystallography Open Database"}, "values": {"unscreened_plasma_energy_of_free_electrons_eV": 3.37, "least_unscreened_plasma_energy_over_polarisations_eV": 2.81, "polarisation_of_plasmon_and_onset": "in the direction in which the crystal conducts best", "lowest_plasmon_eV": 21.48, "interband_onset_eV": null, "reflectance_percent": {"450 nm": 45, "550 nm": 53, "633 nm": 56, "650 nm": 57}, "permittivity_at_633_nm": {"ε1": -2.6, "ε2": 19}, "interband_ε2": {"0.5 eV": 74, "0.75 eV": 43, "1 eV": 32, "1.25 eV": 30, "1.5 eV": 26, "2 eV": 18, "3 eV": 11, "5 eV": 9.1}, "plasmonic_quality_−ε1/ε2_at_633_nm": 0.13, "colour_CIELAB": {"L*": 78, "a*": -2, "b*": 7, "C*": 7}, "sunlight_absorbed_by_an_opaque_piece_percent": 42, "daylight_through_a_10_nm_film_percent": 26, "width_of_hyperbolic_range_eV": 0.0, "absorption_of_a_small_sphere_in_water_um2_per_um3": {"400 to 700 nm": 18, "700 to 1350 nm": 5.1}, "mean_interband_ε2_from_800_to_2500_nm": 37}, "ground_state": {"method": "r²SCAN", "program": "dft", "energy_above_hull_meV_per_atom": 0, "magnetic_order": "none"}, "notes_on_the_results": {"notes": ["The DFT code found the electrons' ground state again for the spectrum, with its own PAW datasets, at the structure that an earlier build had relaxed. The spectrum's ε₁ includes, at each photon energy, the part from the empty bands above those that are summed, and from the atoms' cores where their datasets allow that.", "The free electrons' plasma energy is 3.37 eV (3.7 along a, 3.5 along b and 2.8 perpendicular to the ab plane). The plasmon is given for light polarised in the direction in which the crystal conducts best. That polarisation's ε₁ first rises through zero at 3.35 eV, but with an ε₂ of 10 that is too damped to count as a plasmon. The lowest zero that is sharp, or has little loss, is the plasmon at 21.48 eV.", "For light polarised in the direction in which the crystal conducts best, the ε₂ of the transitions between bands is already over 1 at 0.3 eV, the lowest energy that is looked at, so no onset is given. A clear window, in which it stays under 1 just above the plasmon, is looked for only where the plasmon lies under 5 eV.", "At 633 nm, depending on the polarisation, the reflectance runs from 52 to 60%, a contrast of 8 points.", "The absorption of a small sphere of it in water has no strong, clear peak between 0.5 and 5 eV, but rises to 48 μm² per μm³ by 5 eV. The sphere's plasmon needs ε₁ near −3.5 and a small ε₂.", "From 2.62 eV to 4.46 eV, ε₁ is negative for one polarisation and positive for another, and that is the widest of several such stretches. But to count as hyperbolic it has to be larger in size than ε₂ in both, and no such range is 0.05 eV wide. Within that stretch it comes nearest at 2.75 eV, where ε is −1.7 + 11i at 4° from a and 1.6 + 10i along b."]}, "run_times": {"this_property": ["r²SCAN single point with independent-particle optics (18 atoms, 180 k-points, 150 empty bands, k·p interpolation between 90 of the k-points): 5.8 min on 16 vCPUs (Intel Xeon)."]}}